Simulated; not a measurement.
{"formula": "Cs2SrPbSb2", "space_group": "Ibam", "property": "orbital make-up of the electronic states", "method": {"name": "r²SCAN+rVV10, with Löwdin's projections of the states", "program": "our DFT code", "known_error": "In our tests on 61 crystals, our DFT code and VASP agreed within 0.05 eV on a centre and 1 point on a share nine times in ten, but another choice of orbitals often changes a share by 10 to 60% of itself, and typically moves a centre by 0.1 eV, or by 0.3 for an early metal's d and 0.7 for a metal's p."}, "notes": ["Our DFT code projects the states on free atoms' orbitals, made orthogonal by Löwdin's method, and our own script averages over energy, so counts and shares are approximate.", "A shell's centre is the mean energy of the middle 80% of its filled states, over all its element's atoms, and its marks are the means around their 10% and 90% points. Its count includes its share of the bonds, so a formally empty shell has one too.", "Energies are from the valence-band top, and states are counted down to −17 eV. A shell may have gaps between its marks, so its centre is a mean and needn't be a level. Weight in a distant band can pull a mark far out, and the centre too.", "The shares of the highest filled and the lowest empty state are means over any states that are degenerate with them. Those within 0.3 eV can differ, since a flatter band nearby can outweigh that state.", "The rest of the states lies in shells that aren't named, such as most elements' outer s, or in no orbital, as between the atoms. Most metals' empty p shells aren't projected on, so their neighbours' counts and shares take in part of that weight.", "The empty d shell of Sr is projected on for the shares, and not for the counts.", "The empty d shell of Cs isn't projected on, so the other atoms' shares take in part of that weight.", "The d shell of Sr is wide enough to take in part of the neighbours' states, so its weight in the filled states can be too high.", "These states are calculated without spin–orbit coupling, which would split Cs 5p, Pb 6p and Sb 5p.", "The remaining notes are on the crystal's structure and ground state.", "Without spin–orbit coupling, a narrow gap in r²SCAN+rVV10 of a compound of Sb, Te, Hg or Tl can be too wide as well as too narrow.", "With spin–orbit coupling a gap in r²SCAN+rVV10 is usually too narrow, so it needn't be nearer the real one than the gap without."], "values": {"filled_shells": {"Cs 5p": {"electrons_per_atom": 6.0, "centre_eV": -10.15, "lower_mark_eV": -10.4, "upper_mark_eV": -9.8}, "Pb 6s": {"electrons_per_atom": 1.9, "centre_eV": -8.15, "lower_mark_eV": -10.4, "upper_mark_eV": -2.5}, "Pb 6p": {"electrons_per_atom": 2.2, "centre_eV": null, "lower_mark_eV": null, "upper_mark_eV": -1.8}, "Sb 5s": {"electrons_per_atom": 1.8, "centre_eV": -8.49, "lower_mark_eV": -10.0, "upper_mark_eV": -6.9}, "Sb 5p": {"electrons_per_atom": 4.3, "centre_eV": -1.67, "lower_mark_eV": -3.1, "upper_mark_eV": -0.7}}, "shares_within_0.3_eV_of_the_valence_band_top_percent": {"Sb 5p": 61, "Pb 6s": 13, "Sr 4d": 13, "Sb 5s": 2, "Pb 6p": 2, "the rest": 9}, "shares_within_0.3_eV_of_the_conduction_band_bottom_percent": {"Pb 6p": 31, "Sr 4d": 23, "Sb 5p": 14, "Sb 5s": 3, "the rest": 28}, "shares_of_the_highest_filled_state_percent": {"Sb 5p": 69, "Pb 6s": 14, "Sr 4d": 8, "Sb 5s": 2, "the rest": 7}, "shares_of_the_lowest_empty_state_percent": {"Sr 4d": 29, "Pb 6p": 23, "Sb 5p": 14, "Sb 5s": 5, "the rest": 29}}, "structure": {"cell": {"a": 7.695, "b": 17.694, "c": 7.882}, "sites": [["Cs", "8j", 0.2298, 0.32, 0], ["Sr", "4a", 0, 0, 0.25], ["Pb", "4b", 0.5, 0, 0.25], ["Sb", "8j", 0.2454, 0.6002, 0]], "relaxed_in": "r²SCAN+rVV10", "starting_structure": "a calculated one from the Alexandria database"}, "ground_state": {"method": "r²SCAN+rVV10", "program": "our DFT code", "energy_above_hull_meV_per_atom": 42, "magnetic_order": "none"}, "notes_on_the_results": {"notes": ["Part of Pb 6p lies far down, among the s bands, which pull its lower mark down to −8.1 eV, and can pull its centre too, which comes out at −2.84 eV, so neither is given as a value.", "The highest energy at which Cs 5p holds most of the states is −9.62 eV, with no empty range between that and the next filled states."]}, "run_times": {"this_property": ["Our DFT code, r²SCAN+rVV10 single point with density of states, 2 runs (12 atoms, 4×4×4 k-mesh, 8×8×8 k-mesh for the density of states): 36 to 54 s each on 16 vCPUs.", "Of these, the runs added for the analysis of the shells (methods run: r²SCAN+rVV10) used 9.6 vCPU-minutes.", "Of these, the runs added for the analysis of the band edges (methods run: r²SCAN+rVV10) used 14 vCPU-minutes.", "A calculation may also rest on runs that weren't added for it."]}}